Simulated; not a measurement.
{"formula": "ZrCl2", "space_group": "R3m", "property": "relaxed structure and ground state", "method": {"name": "vdW-DF-cx", "program": "VASP 6.6.1", "in_general": "The crystal is relaxed with density functional theory in VASP, a plane-wave PAW code, using vdW-DF-cx, a nonlocal van der Waals functional, with spin. DFT starts from a learned potential's guess (PET-MAD or PET-OMat) where that lies near the starting structure, and from the starting structure too where the guess goes far. A few collinear magnetic orders are tried wherever a moment survives, and the relaxation keeps the starting symmetry unless such an order lowers it. All this is at 0 K, for perfectly ordered crystals, without zero-point energy, spin–orbit coupling or a Hubbard U. VASP gives the energies, forces and stresses, and our own optimiser moves the atoms and the cell, with the stress corrected for the finite cutoff."}, "values": {"volume_Å3_per_atom": 21.27, "density_g_per_cm3": 4.22, "formation_energy_eV_per_atom": -1.893, "band_gap_eV": 0.82, "least_direct_gap_eV": 1.53, "magnetic_order": "none"}, "structure": {"cell": {"a": 3.365, "c": 19.518}, "sites": [["Zr", "3a", 0, 0, 0], ["Cl", "3a", 0, 0, 0.2456], ["Cl", "3a", 0, 0, 0.421]], "relaxed_in": "vdW-DF-cx", "starting_structure": "a measured one from the Crystallography Open Database", "before_relaxation": {"space_group": "R3m", "cell": {"a": 3.382, "c": 19.38}, "sites": [["Zr", "3a", 0, 0, 0], ["Cl", "3a", 0, 0, 0.246], ["Cl", "3a", 0, 0, 0.421]]}}, "measured": ["Measured at an unlisted temperature: a = 3.382 Å and c = 19.380 Å (Vestnik Moskovskogo Universiteta, Khimiya 14, 67, 1973; COD 1530902). The relaxed volume is 0.3% smaller. In the measured cell, the relaxed fractional coordinates put every atom within 0.01 Å of its measured place."], "notes_on_the_results": {"notes": ["Relaxed ZrCl₂: space group R3m, 3 atoms in the primitive cell, 21.27 Å³ per atom, 4.22 g/cm³", "Neighbours: Zr has 6 Cl at 2.59 Å and 6 Zr at 3.37 Å [ZrCl₆ trigonal prism]. Cl1 has 3 Zr at 2.59 Å. Cl2 has 3 Zr at 2.59 Å.", "The strongest bonds, judged by their lengths, form layers, and the shortest contact between those is Cl–Cl at 3.64 Å.", "Formation energy: −1.893 eV per atom, from hcp Zr (space group P6_3/mmc) and Cl₂ molecules.", "Magnetism: no moments. No lower state came from starting with parallel or opposed spins.", "Band gap (vdW-DF-cx): 0.82 eV, indirect, from a point near k = (0.33, 0.33, 0.5) to a point near k = (0.13, 0.12, 0). The least direct gap is 1.53 eV, at the zone-boundary point k = (0, 0, 1.5). Here k is in the reciprocal axes of the conventional cell."]}, "run_times": {"this_calculation": ["VASP, vdW-DF-cx single point, 4 runs (light settings): from 10 s (3 atoms, 100 k-points) to 28 s (6 atoms, 50 k-points, spin-polarised) on 16 vCPUs, summing to 69 s.", "The learned potential PET-OMat, finite-difference Hessian to precondition DFT's relaxation, 2 runs (3 atoms): 11 to 13 s each on 4 vCPUs (AMD EPYC).", "VASP, vdW-DF-cx relaxation, 2 runs (3 atoms): 69 s (432 k-points, 3 steps) and 86 s (196 k-points, 6 steps) on 16 vCPUs (Intel Xeon).", "VASP, vdW-DF-cx single point with band energies (3 atoms, 432 k-points, bands at 257 k-points): 42 s on 16 vCPUs (AMD EPYC).", "Together these used 73 vCPU-minutes."]}}